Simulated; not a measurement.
{"formula": "LaMn2CmO6", "space_group": "Pmc2_1", "property": "magnetic ground state among collinear orders", "method": {"name": "r²SCAN+U (U = 1.7 eV on Mn)", "program": "dft", "known_error": "On oxides and halides with a U in our tests, it told rightly whether a magnet has a net moment or is an antiferromagnet in 158 of 184, missed measured ordered moments by 0.3 μB on average, and gave an order to 10 of 11 that really have none."}, "notes": ["The moments are spins alone, and a site's is that within a sphere whose radius is about 0.4 of its atom's shortest bond.", "A label such as O4 counts that element's sites, in the structure's order.", "The values with spin–orbit coupling rest on a further run, with no atom moved and the spins started along c. All the others leave it out.", "Nearly all the compounds of Cm from which the hull is built are copies of like elements' compounds, so a missing competing phase is likelier than usual.", "In our tests on oxides, the gap in r²SCAN with a U missed measured ones by 0.5 eV on average, and was about as often too wide as too narrow."], "caution": "Some of these results are doubtful; see the notes after them.", "structure": {"cell": {"a": 7.634, "b": 5.47, "c": 5.829}, "sites": [["La", "2a", 0, 0.2387, 0], ["Mn", "4c", 0.2535, 0.2483, 0.4401], ["Cm", "2b", 0.5, 0.2641, 0.8698], ["O", "2a", 0, 0.329, 0.4247], ["O", "2b", 0.5, 0.1534, 0.4674], ["O", "4c", 0.2105, 0.0343, 0.755], ["O", "4c", 0.2992, 0.4676, 0.1262]], "relaxed_in": "r²SCAN+U (U = 1.7 eV on Mn)", "starting_structure": "a guess, made by putting other elements into another crystal's structure, with its cell estimated from like compounds, by learned potentials and a fit to DFT's volumes"}, "values": {"magnetic_order": "ferrimagnetic", "kind_of_order_is_decided_in_this_method": true, "net_moment_μB_per_formula_unit": 1.0, "magnetisation_T": 0.096, "site_moments_μB": {"Mn": 3.35, "Cm": -6.4, "O4": 0.03}, "with_spin_orbit": {"sizes_of_spin_moments_μB": {"Mn": 3.35, "Cm": 6.22}, "net_spin_moment_μB_per_formula_unit": 1.16}, "without_it_on_the_same_k_points": {"sizes_of_spin_moments_μB": {"Mn": 3.35, "Cm": 6.4}, "net_spin_moment_μB_per_formula_unit": 1.0}, "list_of_orders": [{"order": "the ground state's order (spins opposed in all of the Cm–Mn pairs at 3.15 Å, none of the Mn–Mn pairs at 3.78 Å, none at 3.86 Å, none of the Cm–Cm pairs at 3.90 Å and none of the Mn–Mn pairs at 3.98 Å)", "energy_meV_per_magnetic_atom": -19.4}, {"order": "spins opposed in all of the Cm–Mn pairs at 3.15 Å, none of the Mn–Mn pairs at 3.78 Å, all at 3.86 Å, none of the Cm–Cm pairs at 3.90 Å and none of the Mn–Mn pairs at 3.98 Å", "energy_meV_per_magnetic_atom": -17.4}, {"order": "spins opposed in half of the Cm–Mn pairs at 3.15 Å, none of the Mn–Mn pairs at 3.78 Å, none at 3.86 Å, all of the Cm–Cm pairs at 3.90 Å and none of the Mn–Mn pairs at 3.98 Å", "energy_meV_per_magnetic_atom": -11.6}, {"order": "parallel spins", "energy_meV_per_magnetic_atom": 0}, {"order": "spins opposed in half of the Cm–Mn pairs at 3.15 Å, all of the Mn–Mn pairs at 3.78 Å, all at 3.86 Å, all of the Cm–Cm pairs at 3.90 Å and all of the Mn–Mn pairs at 3.98 Å", "energy_meV_per_magnetic_atom": 44}]}, "ground_state": {"method": "r²SCAN+U", "program": "dft", "energy_above_hull_meV_per_atom": 5}, "notes_on_the_results": {"notes": ["By their coarse meshes of k-points, the list's energies can be several meV off.", "Spins are opposed in all of the Cm–Mn pairs at 3.13 Å and in all at 3.29 Å. The pairs that O bridges at over 140° are Mn–O–Mn at 3.76 to 4.01 Å (148 to 154°), all parallel.", "This is the lowest state found from 26 collinear starts. The list's distances and energies, per Mn or Cm atom, are from rougher runs with fewer k-points, on the structure relaxed from parallel spins. With the two compared states relaxed and with the full k-points, this state lies 20 meV per Mn or Cm atom below parallel spins. The list leaves out further states, from −6.3 up.", "The electrons with a U may settle in several states, and this is the lowest that a search found in this cell."]}}